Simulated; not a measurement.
{"formula": "MgHf8", "space_group": "I4/mmm", "property": "relaxed structure and formation energy", "method": {"name": "r²SCAN", "program": "dft", "known_error": "On alloys and other crystals with few anions or none in our tests, it missed measured formation enthalpies by 0.05 eV per atom and volumes by 1.5% on average. Its competing phases and elements may have used any of our builds. Put on one zero, their energies agreed within 0.13 meV per atom in nine of ten, but about one magnetic run in fifty ended in another state."}, "notes": ["A learned potential took the relaxation's first steps, and DFT finished it. No distortion of lower symmetry was looked for, except any that an order of spins or orbitals brings, so the crystal may be unstable against one.", "The values with spin–orbit coupling rest on a further run, with no atom moved. All the others leave it out.", "The hull is built from a list of measured and predicted phases of these elements, in the same method. Most of those were relaxed by a learned potential and then loosely by DFT, which in a few left the potential's cell as it was.", "In our tests the cohesive energies of 22 transition metals missed by 0.4 eV per atom on average, and a compound carries its elements' errors in proportion.", "The states at the Fermi level are averaged over about 0.1 eV.", "A label such as Hf1 counts that element's sites, in the structure's order.", "The formation energy is relative to hcp Mg and hcp Hf.", "Our list of phases has no other structure of this formula, so none was compared."], "structure": {"cell": {"a": 9.548, "c": 4.405}, "sites": [["Mg", "2a", 0, 0, 0], ["Hf", "8h", 0.3296, 0.3296, 0], ["Hf", "8i", 0.3368, 0, 0]], "relaxed_in": "r²SCAN", "before_relaxation": {"source": "a calculated one from the Alexandria database", "space_group": "I4/mmm", "cell": {"a": 9.568, "c": 4.398}, "sites": [["Mg", "2a", 0, 0, 0], ["Hf", "8h", 0.3296, 0.3296, 0], ["Hf", "8i", 0.3366, 0, 0]]}}, "values": {"formation_energy_eV_per_atom": 0.07, "energy_above_hull_meV_per_atom": 72, "cohesive_energy_eV_per_atom": 5.78, "band_gap_eV": 0.0, "states_at_fermi_level_per_eV_per_atom": 0.74, "unenhanced_sommerfeld_coefficient_mJ_per_K2_per_mol_of_atoms": 1.75, "density_g_per_cm3": 12.01, "volume_Å3_per_atom": 22.31, "magnetic_order": "none", "formation_energy_with_spin_orbit_eV_per_atom": 0.07, "band_gap_with_spin_orbit_eV": 0.0, "states_at_fermi_level_with_spin_orbit_per_eV_per_atom": 0.78, "dimensions_of_bonding": 3, "is_polar": false, "nearest_neighbours_Å": {"Hf–Hf": 3.08, "Mg–Hf": 3.19}, "neighbours": {"Mg": "12 Hf (8 at 3.19 and 4 at 3.22 Å) [cuboctahedron]", "Hf1": "10 Hf at 3.08 to 3.25 Å and 2 Mg at 3.19 Å [cuboctahedron]", "Hf2": "11 Hf (5 at 3.12, 2 at 3.15 and 4 at 3.17 Å) and 1 Mg at 3.22 Å [cuboctahedron]"}, "lowest_mixture_of_other_formulas": [{"formula": "Hf", "share_of_atoms": 0.778}, {"formula": "MgHf", "space_group": "P4/nmm", "share_of_atoms": 0.222, "formation_energy_eV_per_atom": -0.007, "structure_is_from": "Alexandria"}], "energy_above_that_mixture_meV_per_atom": 72}, "notes_on_the_results": {"notes": ["No lower state came from starting with parallel or opposed spins."]}, "run_times": {"relaxation_and_ground_state": ["The learned potential PET-MAD, first guess at the structure, which DFT may not use (9 atoms): 13 s on 4 vCPUs (AMD EPYC).", "r²SCAN single point, 11 runs: from 13 s (9 atoms, 160 k-points, light settings) to 72 s (18 atoms, 80 k-points, spin-polarised, light settings) on 4 vCPUs (Intel Xeon), summing to 7.3 min.", "r²SCAN single point (18 atoms, 96 k-points, spin-polarised, light settings): 19 s on 16 vCPUs (AMD EPYC).", "r²SCAN relaxation (9 atoms, 180 k-points, 4 steps): 28 s on 4 vCPUs (Intel Xeon).", "r²SCAN single point with band energies (9 atoms, 320 k-points, bands at 129 k-points): 14 s on 16 vCPUs (Intel Xeon).", "r²SCAN single point with density of states (9 atoms, 81 k-points, 648-point k-mesh for the density of states): 25 s on 4 vCPUs (Intel Xeon).", "r²SCAN+SOC single point with density of states (9 atoms, 81 k-points, 648-point k-mesh for the density of states): 32 s on 16 vCPUs (Intel Xeon).", "Together these used 51 vCPU-minutes."]}}